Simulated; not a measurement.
{"property": "core-level binding energies and their shifts (XPS)", "surface": "bare Pt(111)", "species": "AcOH (acetic acid), adsorbed whole. 1 of its O is bonded to 1 Pt of the surface.", "structure_from": "r²SCAN+rVV10 in our DFT code relaxed it, after a search with a learned potential. It's the lowest structure found in which the adsorbate stays whole, and its reactions, which may lead lower, weren't searched for. In that functional it lies at -0.87 eV from the clean slab and the free adsorbate.", "series": ["Core levels after adsorption of AcOH on the close-packed faces of bare metals, changing the metal"], "slab": "The slab was cut from the bulk crystal, with 4 atomic layers. The lowest 2 are held at the bulk's places. Here its cell has 64 Pt, 2 C, 2 O and 4 H in all, on 1.07 nm², which makes 0.94 of the added species per nm².", "definition": "A binding energy is the energy that takes one electron out of that atom's core shell, with the other electrons relaxed and the nuclei held, as in the main line of an X-ray photoelectron spectrum (XPS). It counts from the Fermi level. For a shift from a gas, the clean face's work function is added. A shift is this line less the other, so that a positive one is a higher binding energy. Its initial-state part is the change in the depth of the shell's Kohn–Sham level without a hole, and its final-state part is the rest, which is negative where the hole is better screened. Satellites, multiplets and vibrations are left out.", "method": "Plane-wave PAW DFT in VASP 6.6.1, in r²SCAN, RPBE and PBEsol, all on that one structure, with a cutoff of 450 eV, real-space projectors, Gaussian smearing of 0.15 eV, a Γ-centred 3×3 mesh, and the Coulomb kernel cut off across the vacuum. The PAW files are Pt, C, O and H. Each energy is the difference of two self-consistent total energies, with and without the hole (ΔSCF). The hole is spherical and has no spin, and the rest of the core is frozen. The runs have no spin. The electron goes to the Fermi level. Our own classical correction, for a charge and its mirror image with the calculated dipole, takes out the repulsion of the hole's periodic images. Charges are Bader's, from critic2, and count the hole's own. They're only a rough guide to a shift, since a hole makes its atom's basin swell, and the border between two atoms of one element moves easily. So a species' gain of Bader electrons overstates what the hole draws from the slab, most of all where its atom is bonded to the surface. A bond here is a distance within about 0.4 Å of the sum of two covalent radii.", "scale": "The calculation gives only differences, so each functional is made to match one measured line of each element, which no shift depends on: O 1s at 539.9 eV in H2O gas (as given by Ozaki et al., 2016); C 1s at 290.84 eV in CH4 gas (as given by Wang and Chong, 2025); Pt 4f7/2 at 71.07 eV from the Fermi level in platinum (as given by NIST Technical Note 1289).", "known_errors": "Our lab check was on faces of metals, clean and with atoms or small molecules. r²SCAN missed 19 measured shifts of the substrate's own top atoms by 0.07 eV on average, or 20% of their mean size (RPBE by 0.06 eV and PBEsol by 0.06 eV), and by 0.1 at most, and had the right sign in 15 of the 15 of 0.2 eV or more. It missed 34 binding energies by 0.20 eV on average, or 0.05% (RPBE by 0.26 eV and PBEsol by 0.27 eV), and by 0.7 at most. In a change of those from one species or surface to another it missed by 0.29 eV, or 23% of the changes' mean size. That met our own marks. On the molecules by which we chose the PAW files, r²SCAN's shifts differed on average from those of all-electron PySCF, whose whole core relaxes, by 0.03 eV for O (2%; 8 molecules; 0.05 eV in the final-state part alone), 0.05 eV for C (1%; 10 molecules; 0.03 eV in the final-state part alone) and 0.03 eV for Pt (2%; 3 molecules; 0.05 eV in the final-state part alone). In tests on Al, Cu or Ru, a line moved by 0.02 eV on average and 0.07 at most with the holes twice as far apart, at the same coverage (6 holes, in PBEsol); by 0.01 eV on average and 0.02 at most with a finer k-mesh (6 holes, in PBEsol); by 0.04 eV on average and 0.14 at most with a cutoff of 600 eV and exact projectors (6 holes, in r²SCAN). At the top of a tall species the holes' distance moved one by 0.11 eV. No thicker slab of a metal was tested. No shift of a surface species from a free molecule was checked against measurements, and such a one also has the error of the face's vacuum level. The lines are for this coverage, and include the field of the species in the other cells. In three PBEsol tests outside metals, a quarter of the coverage moved a line by 0.14 to 0.37 eV, or 14 to 27% of the species' change to the vacuum level. A line also depends on its structure: bonds 0.02 Å shorter moved one molecule's Hf 4f by 0.22 eV.", "substrate": {"about": "Its own lines are of a hole in a supercell of 64 atoms of the bulk crystal, at the slab's calculated lattice. The scales' crystals have lattices of their own, so even a pure metal's line can differ a little from the one that sets its scale.", "binding_energy_eV": {"Pt 4f7/2": {"r²SCAN": 71.06, "RPBE": 71.06, "PBEsol": 71.06}}, "clean_face's_work_function_eV": {"r²SCAN": 5.79, "RPBE": 5.53, "PBEsol": 5.84}, "work_function_with_the_species_in_r²SCAN_eV": 4.71}, "lines": [{"line": "O 1s", "atom": "O1", "which_is": "O in AcOH, bonded to C, and to Pt of the surface", "atoms_like_it_with_itself": 1, "bond_lengths_ang": {"C": [1.24], "surface Pt": [2.16]}, "height_over_the_clean_face's_outermost_heavy_atom_ang": 2.2, "binding_energy_eV": {"r²SCAN": 531.84, "RPBE": 531.78, "PBEsol": 531.85}, "shifts": [{"from": "free AcOH's O bonded to C", "eV": {"r²SCAN": -0.56, "RPBE": -0.78, "PBEsol": -0.57}, "initial-state_part_in_r²SCAN_eV": 2.61, "final-state_part_in_r²SCAN_eV": -3.17}], "in_r²SCAN": {"bader_charge_without_and_with_the_hole_e": [-1.13, -0.71], "species'_gain_of_bader_electrons_with_the_hole": 0.51, "correction_for_the_hole's_images_already_included_eV": -0.04}}, {"line": "C 1s", "atom": "C2", "which_is": "C in AcOH, bonded to 2 O and C", "atoms_like_it_with_itself": 1, "bond_lengths_ang": {"O": [1.24, 1.3], "C": [1.49]}, "height_over_the_clean_face's_outermost_heavy_atom_ang": 3.1, "binding_energy_eV": {"r²SCAN": 287.77, "RPBE": 287.53, "PBEsol": 287.63}, "shifts": [{"from": "free AcOH's C bonded to 2 O and C", "eV": {"r²SCAN": -1.7, "RPBE": -1.9, "PBEsol": -1.7}, "initial-state_part_in_r²SCAN_eV": 1.91, "final-state_part_in_r²SCAN_eV": -3.61}], "in_r²SCAN": {"bader_charge_without_and_with_the_hole_e": [1.59, 0.38], "species'_gain_of_bader_electrons_with_the_hole": 0.82, "correction_for_the_hole's_images_already_included_eV": -0.01}}, {"line": "O 1s", "atom": "O3", "which_is": "O in AcOH, bonded to H and C", "atoms_like_it_with_itself": 1, "bond_lengths_ang": {"H": [1.0], "C": [1.3]}, "height_over_the_clean_face's_outermost_heavy_atom_ang": 2.9, "binding_energy_eV": {"r²SCAN": 533.01, "RPBE": 532.95, "PBEsol": 532.92}, "shifts": [{"from": "free AcOH's O bonded to H and C", "eV": {"r²SCAN": -1.34, "RPBE": -1.53, "PBEsol": -1.39}, "initial-state_part_in_r²SCAN_eV": 1.55, "final-state_part_in_r²SCAN_eV": -2.89}], "in_r²SCAN": {"bader_charge_without_and_with_the_hole_e": [-1.23, -0.79], "species'_gain_of_bader_electrons_with_the_hole": 0.48, "correction_for_the_hole's_images_already_included_eV": -0.06}}, {"line": "C 1s", "atom": "C4", "which_is": "C in AcOH, bonded to 3 H and C", "atoms_like_it_with_itself": 1, "bond_lengths_ang": {"H": [1.08, 1.09, 1.09], "C": [1.49]}, "height_over_the_clean_face's_outermost_heavy_atom_ang": 4.6, "doubt": "With a hole in every cell the work function is under 2 eV, so the species probably draws too many electrons. In one such test, putting the holes twice as far apart cut those by 30%, and the line by 0.11 eV. The hole draws much of an electron from the slab, although it lies over 4 Å above the surface. That state may be weak in a spectrum, whose main line would then lie higher.", "binding_energy_eV": {"r²SCAN": 285.51, "RPBE": 285.6, "PBEsol": 285.41}, "shifts": [{"from": "free AcOH's C bonded to 3 H and C", "eV": {"r²SCAN": -0.28, "RPBE": -0.36, "PBEsol": -0.31}, "initial-state_part_in_r²SCAN_eV": 1.37, "final-state_part_in_r²SCAN_eV": -1.65}], "in_r²SCAN": {"bader_charge_without_and_with_the_hole_e": [0.04, -1.11], "species'_gain_of_bader_electrons_with_the_hole": 0.4, "correction_for_the_hole's_images_already_included_eV": -0.36}}, {"line": "Pt 4f7/2", "atom": "Pt5", "which_is": "surface Pt bonded to 9 Pt, and to O of the species", "atoms_like_it_with_itself": 1, "bond_lengths_ang": {"Pt": "2.80 to 2.84", "species O": [2.16]}, "height_over_the_clean_face's_outermost_heavy_atom_ang": 0.1, "binding_energy_eV": {"r²SCAN": 71.1, "RPBE": 71.06, "PBEsol": 71.07}, "shifts": [{"from": "the substrate's own line", "eV": {"r²SCAN": 0.04, "RPBE": 0.0, "PBEsol": 0.01}, "initial-state_part_in_r²SCAN_eV": 0.05, "final-state_part_in_r²SCAN_eV": -0.01}], "in_r²SCAN": {"bader_charge_without_and_with_the_hole_e": [0.14, 0.16], "correction_for_the_hole's_images_already_included_eV": 0.0}}], "agreement_of_the_functionals": {"shifts_whose_sign_they_agree_on": 4, "shifts_whose_sign_they_disagree_on": 0, "other_shifts_within_0.1_eV_of_zero_in_one_or_more": 1, "their_mean_span": "0.15 eV, or 19% of the shifts' mean size"}, "clean_face's_top_atoms'_binding_energies_in_r²SCAN_eV": ["Pt bonded to 9 Pt, 0.0 Å deep: 70.72", "Pt bonded to 12 Pt, 2.3 Å deep: 71.01"], "structure": {"about": "In Å, with z along the outward normal. The atoms with lines are numbered, and the rest of the species and the slab's nearest atoms follow.", "cell_ang": [[11.102, 0.0, 0.0], [-5.551, 9.615, 0.0], [0.0, 0.0, 22.0]], "atoms": ["O1 0.00 0.00 0.00", "C2 0.74 0.41 0.90", "O3 1.88 1.03 0.72", "C4 0.37 0.22 2.33", "Pt5 0.26 0.14 -2.14", "H -0.59 -0.28 2.40", "H 0.33 1.20 2.82", "H 1.14 -0.36 2.83", "H 2.08 1.12 -0.25", "Pt 3.06 0.13 -2.22", "Pt 1.65 2.56 -2.22", "Pt -1.15 2.56 -2.23", "Pt 1.65 -2.29 -2.23", "Pt 1.62 0.92 -4.47", "Pt -2.55 0.13 -2.24", "Pt -1.15 -2.29 -2.24", "Pt -1.13 0.93 -4.48", "Pt 0.24 -1.46 -4.48", "Pt 4.42 2.54 -2.22"]}, "run_times": ["the ground state of a slab in VASP, in PBEsol and then RPBE and then r²SCAN (72 atoms): 1,904 s on 16 vCPUs (AMD EPYC).", "a core hole of a slab in VASP, in PBEsol and then RPBE and then r²SCAN, 5 runs (72 atoms): 2,136 to 6,910 s each on 16 vCPUs (AMD EPYC)."]}